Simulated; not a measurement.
{"formula": "LaYRu2Sn2", "space_group": "Cm", "property": "optical response and colour of a metal", "method": {"name": "r²SCAN", "program": "dft", "known_error": "In our tests on 21 metals, its reflectance near 633 nm missed the measured one by 4 percentage points in the median, but by 19 to 28 in copper, TiN and AuAl₂, and in an earlier test by 38 in VN."}, "notes": ["The spectrum is that of independent particles, without local fields or spin–orbit coupling. The free electrons' damping isn't calculated, but taken as 0.1 eV. The transitions between bands are smeared by 0.1 eV, and their lifetimes, which would smooth peaks and dips, are left out.", "A reflectance is a flat surface's at normal incidence, and the colour is that of its mirror reflection in daylight. They and ε are means over polarisations. The film is free-standing and has that mean ε, and the sunlight is AM1.5G. The sphere is far smaller than the wavelength, and a value for a range is a mean over photon energy.", "r²SCAN misplaces the f levels of La, so the transitions from or to them are unreliable.", "The lowest plasmon is taken as the first energy at which ε₁ rises through zero with an ε₂ under 2, or under 5 if that zero is sharp. The strongest peak of energy loss can lie far higher. Over 8 eV ε₁ often grazes zero, so the plasmon can be many eV wide, and another zero could have counted. Its energy hasn't been tested against measurement."], "values": {"unscreened_plasma_energy_of_free_electrons_eV": 1.82, "least_unscreened_plasma_energy_over_polarisations_eV": 1.52, "polarisation_of_plasmon_and_onset": "in the direction in which the crystal conducts best", "lowest_plasmon_eV": 13.69, "interband_onset_eV": null, "reflectance_percent": {"450 nm": 45, "550 nm": 48, "633 nm": 51, "650 nm": 52}, "permittivity_at_633_nm": {"ε1": 1.3, "ε2": 19}, "interband_ε2": {"0.5 eV": 45, "0.75 eV": 32, "1 eV": 32, "1.25 eV": 26, "1.5 eV": 27, "2 eV": 18, "3 eV": 14, "5 eV": 9.6}, "colour_CIELAB": {"L*": 75, "a*": 1, "b*": 3, "C*": 3}, "sunlight_absorbed_by_an_opaque_piece_percent": 47, "daylight_through_a_10_nm_film_percent": 26, "width_of_hyperbolic_range_eV": 0.0, "absorption_of_a_small_sphere_in_water_um2_per_um3": {"400 to 700 nm": 15, "700 to 1350 nm": 5.0}, "mean_interband_ε2_from_800_to_2500_nm": 31}, "structure": {"cell": {"a": 11.611, "b": 4.767, "c": 5.19, "beta": 102.99}, "sites": [["La", "2a", 0, 0, 0], ["Y", "2a", 0.258, 0, 0.6468], ["Ru", "2a", 0.3271, 0, 0.1918], ["Ru", "2a", 0.9429, 0, 0.4933], ["Sn", "2a", 0.5453, 0, 0.5083], ["Sn", "2a", 0.7262, 0, 0.1433]], "relaxed_in": "r²SCAN", "starting_structure": "a guess, made by putting other elements into another crystal's structure, and relaxing or resizing it with learned potentials"}, "ground_state": {"method": "r²SCAN", "program": "dft", "energy_above_hull_meV_per_atom": 72, "magnetic_order": "none"}, "notes_on_the_results": {"notes": ["The free electrons' plasma energy is 1.82 eV (2.2 at 33° from a, 1.7 at 20° from c and 1.5 along b). The plasmon is given for light polarised in the direction in which the crystal conducts best. That polarisation's ε₁ first rises through zero at 0.55 eV, but with an ε₂ of 35 that is too damped to count as a plasmon. The lowest zero that is sharp, or has little loss, is the plasmon at 13.69 eV.", "For light polarised in the direction in which the crystal conducts best, the ε₂ of the transitions between bands is already over 1 at 0.3 eV, the lowest energy that is looked at, so no onset is given. A clear window, in which it stays under 1 just above the plasmon, is looked for only where the plasmon lies under 5 eV.", "At 633 nm, by axis, ε is −0.67 + 19i at 48° from c, 0.18 + 17i along b and 4.5 + 21i at 35° from a. Depending on the polarisation, the reflectance runs from 45 to 57%, a contrast of 12 points.", "The absorption of a small sphere of it in water has no strong, clear peak between 0.5 and 5 eV, but rises to 54 μm² per μm³ by 5 eV. The sphere's plasmon needs ε₁ near −3.5 and a small ε₂.", "From 3.64 eV to 4.41 eV, ε₁ is negative for one polarisation and positive for another, and that is the widest of several such stretches. But to count as hyperbolic it has to be larger in size than ε₂ in both, and no such range is 0.05 eV wide. Within that stretch it comes nearest at 4.13 eV, where ε is −1.4 + 14i nearly perpendicular to the ab plane and 1.2 + 11i at 5° from a."]}, "run_times": {"this_property": ["r²SCAN single point with independent-particle optics (6 atoms, 420 k-points, 210-point k-mesh for the optics, 109 bands, k·p interpolation between the k-points): 1.9 min on 4 vCPUs (AMD EPYC)."]}}